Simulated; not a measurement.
{"formula": "SrCaPd", "space_group": "Pnma", "property": "plasma frequency and Fermi velocity", "method": {"name": "r²SCAN", "program": "The DFT code and BoltzTraP2 26.3.1", "known_error": "In our tests on 28 metals, its plasma frequencies missed the measured ones by 13% in the median and were mostly too high, most of all in the magnets Fe and FeSn, at 1.7 and 2.6 times the measured."}, "notes": ["BoltzTraP2 interpolated the bands from 696 irreducible k-points. The sums over the Fermi surface are at 300 K, without spin–orbit coupling. The plasma frequency is Drude's, unscreened. All electrons are taken to have one mean free path λ, which isn't calculated. Correlations that make electrons heavier are left out."], "values": {"plasma_frequency_eV": 2.42, "rms_fermi_velocity_1e5_m_per_s": 3.58, "resistivity_times_mean_free_path_1e-16_ohm_m2": 32.0, "lowest_plasma_frequency_eV": 2.3, "highest_plasma_frequency_eV": 2.49, "resistivity_times_mean_free_path_along_best_axis_1e-16_ohm_m2": 28.3, "resistivity_times_mean_free_path_along_worst_axis_1e-16_ohm_m2": 36.4}, "structure": {"cell": {"a": 7.782, "b": 4.855, "c": 9.678}, "sites": [["Sr", "4c", 0.1464, 0.25, 0.0835], ["Ca", "4c", 0.0071, 0.25, 0.6541], ["Pd", "4c", 0.2321, 0.25, 0.3997]], "relaxed_in": "r²SCAN", "starting_structure": "a guess, made by putting other elements into another crystal's structure, and relaxing or resizing it with learned potentials"}, "ground_state": {"method": "r²SCAN", "program": "dft", "energy_above_hull_meV_per_atom": 83, "magnetic_order": "none"}, "notes_on_the_results": {"notes": ["The plasma frequency is 2.49 eV along c, 2.46 along b and 2.30 along a, with a root mean square of 2.42. On their own k-mesh, these sums have 0.53 states per eV and atom at the Fermi level.", "The resistivity times λ is 28.3 × 10⁻¹⁶ Ω m² along c, 32.3 along b and 36.4 along a, with a harmonic mean of 32.0.", "The remaining notes are on the crystal's structure and ground state.", "Another structure of this formula, one from Alexandria in space group P2_1/c, lies 58 meV per atom below the crystal."]}, "run_times": {"this_property": ["r²SCAN single point with band energies, 7 runs (12 atoms, 120 k-points): from 14 s (bands at 45 k-points) to 43 s (bands at 696 k-points) on 16 vCPUs (AMD EPYC), summing to 2.9 min.", "BoltzTraP2, band interpolation and Boltzmann transport, 4 runs (12 atoms): from 2 s (6 bands, 45 irreducible k-points) to 5 s (7 bands, 696 irreducible k-points) on 4 vCPUs (AMD EPYC), summing to 12 s.", "Together these used 47 vCPU-minutes."]}}